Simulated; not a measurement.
{"material": "I4/mmm XeF₂(101) on R3m BaTiO₃(11-20)", "family": "junctions of semiconductors and insulators", "design": {"substrate": "BaTiO3 R3m", "film": "XeF2", "fit": 1}, "method": "One abrupt interface between two stoichiometric slabs in vacuum, at 0 K, with the film strained to the substrate. Indices are on the axes of each space group's standard setting. Each crystal was relaxed beforehand in r²SCAN+rVV10 in VASP. The learned potential PET-MAD ranked its faces and endings, and with D3 chose the arrangement, and but for magnetic metals and some other magnets set the film's thinning and inner displacements and each slab's far face, which DFT holds as they are. r²SCAN+rVV10 in our DFT code (PAW, 480 eV, dipole correction) relaxed up to 6 Å on each side of the interface, and the same atoms of each slab alone, for up to three pairs of endings. The values are those of the pair with the highest work of separation less the cost of its two cuts, which is the potential's less what the bare slabs gain in DFT. Band edges are those of the unstrained bulk crystals in HSE06, plus any spin–orbit shift from r²SCAN in VASP, lined up by the atoms' potentials in each slab's middle, and followed to the interface along any field there.", "check_against_measurements": {"summary": "The valence offsets were compared with published measurements on 103 pairs, whatever face was measured, and the conduction offsets on 40, many of them derived from measured gaps. They were 0.91 and 0.93 eV off (root mean square). Half of the valence offsets were within 0.38 eV, but 19 missed by over 1 eV, and the worst by 3.9 eV. Sorted afterwards, those with a face that is said to be made neutral by a partly filled plane, or with a warning of a field, did no better than predicting no change, and those with a gap of over 6 eV were about 1.2 eV off. The work and the dipole are unchecked. About a fifth of the library was added after this comparison: most of its magnets, ordered alloys and semimetals, every crystal of over 24 atoms, and those with Pr, Nd or a noble gas.", "properties": {"valence offset": {"bar": "missed, with a mean error in a change of 0.92 eV, against a bar of 0.35 and 1.76 for predicting no change", "least_change_taken_as_resolved": "0.95 eV"}, "conduction offset": {"bar": "missed, with a mean error in a change of 0.70 eV, against a bar of 0.35 and 1.42 for predicting no change", "least_change_taken_as_resolved": "0.95 eV"}}}, "known_limit": "Our DFT code often warns that a k-mesh, which is shifted off Γ, lacks the crystal's symmetry. For 107 bulk crystals with that warning, the HSE06 gaps were within 0.1 eV of VASP's. Its effect on the slabs is untested.", "warnings": ["Nothing tests how far the two crystals would react in time, or whether this interface could be grown. Other faces, endings or oxygen contents can give very different values."], "caution": "Some of these results are doubtful; see the notes after them.", "substrate": {"formula": "BaTiO3", "space_group": "R3m", "lattice_lengths_A": [5.654, 5.654, 6.944], "face": "(11-20)", "cells_in_the_ending": 1, "outer_planes_before_relaxing": "O, BaTiO at 1.4 Å, O₂ at 2.8 Å (the cut goes through a plane of O₂, and leaves it partly filled, with O)", "on_the_relaxed_bare_face": "each element's outermost atom lies at a depth of 0.0 Å for O, 1.0 Å for Ba and 1.2 Å for Ti", "hse06_gap_eV": 3.67, "r2scan_rvv10_gap_without_spin_orbit_coupling_eV": 2.6, "spin_orbit_coupling_included": true, "bare_ionisation_energy_eV": 7.02, "bare_electron_affinity_eV": 3.35}, "film": {"formula": "XeF2", "space_group": "I4/mmm", "lattice_lengths_A": [4.113, 4.113, 7.028], "face": "(101)", "cells_in_the_ending": 1, "outer_planes_before_relaxing": "F, Xe at 1.0 Å, F at 2.0 Å", "on_the_relaxed_bare_face": "each element's outermost atom lies at a depth of 0.0 Å for F and 1.0 Å for Xe", "note": "The lattice lengths are the unstrained crystal's, and the bare levels the strained film's.", "hse06_gap_eV": 3.88, "r2scan_rvv10_gap_without_spin_orbit_coupling_eV": 2.94, "spin_orbit_coupling_included": true, "bare_ionisation_energy_eV": 8.43, "bare_electron_affinity_eV": 4.55}, "fit": "4 cells of XeF₂(101) on 3 of BaTiO₃(11-20), with [010] along [1-10-1], in 68.0 Å² and 177 atoms; the film is strained by +4.3% and −2.7% in the plane and −1.9% along its normal", "values": {"valence_offset_eV": -0.36, "conduction_offset_eV": -0.14, "work_of_separation_J_per_m2": 1.11, "shortest_distance_across_A": 1.92, "interface_dipole_eV": 1.06, "alignment": "between types I and II, as the two conduction edges are nearly level"}, "standard_errors": {}, "definitions": {"valence_offset_eV": "The film's valence edge less the substrate's.", "conduction_offset_eV": "The film's conduction edge less the substrate's.", "work_of_separation_J_per_m2": "The energy to part the interface into two relaxed slabs, with the film still strained.", "shortest_distance_across_A": "The shortest distance between an atom of the substrate and one of the film.", "interface_dipole_eV": "How far joining raises the film's levels against the substrate's, from where a common vacuum level puts them."}, "search": ["the learned potential PET-MAD, with D3's dispersion, relaxed 32 placings, and has a work of separation of 1.50 J/m² for this one", "BaTiO₃ ends, before relaxing and in one cell of its face, in O, BaTiO at 1.4 Å, O₂ at 2.8 Å (the cut goes through a plane of O₂, and leaves it partly filled, with O)", "XeF₂ ends, before relaxing and in one cell of its face, in F, Xe at 1.0 Å, F at 2.0 Å"], "other_endings": [], "bonding": "shortest distance across 1.92 Å (F–Ti, the film's atom first); contacts within 1.17 times their covalent radii and 0.7 Å of both atoms' shortest: F–Ti 4.4 per nm² at 1.92–2.32 Å, Xe–O 1.5 per nm² at 2.04 Å, F–Ba 11.8 per nm² at 2.45–2.89 Å", "structure": {"cell_A": [[4.002, 0.0, 0.0], [0.046, 16.993, 0.0], [0.0, 0.0, 53.76]], "symbols": "O Ba Ti O O O Ba Ti O O O Ba Ti O O O Ba Ti O O O Ba Ti O O O Ba Ti O O O Ba Ti O O O Ba Ti O O O Ba Ti O O O Ba Ti O O O Ba Ti O O O Ba Ti O O O Ba Ti O O O Ba Ti O O O Ba Ti O O O Ba Ti O O O Ba Ti O O O Ba Ti O O O Ba Ti O O O Ba Ti O O O Ba Ti O O F Xe F F Xe F F Xe F F Xe F F Xe F F Xe F F Xe F F Xe F F Xe F F Xe F F Xe F F Xe F F Xe F F Xe F F Xe F F Xe F F Xe F F Xe F F Xe F F Xe F F Xe F F Xe F F Xe F F Xe F", "substrate_atoms": 105, "positions_from_the_learned_potential_A": [[1.98, 4.23, 6.51], [4.0, 5.64, 7.54], [2.0, 3.03, 7.77], [3.96, 2.67, 7.69], [1.97, 4.16, 9.18], [1.96, 1.24, 9.03], [4.01, 2.82, 10.54], [2.06, 0.08, 10.49], [3.94, 5.61, 10.49], [1.96, 1.34, 11.91], [1.97, 4.17, 11.94], [4.01, 5.66, 13.34], [2.05, 2.89, 13.34], [3.94, 2.77, 13.34], [1.97, 4.17, 14.73], [1.96, 1.34, 14.77], [4.01, 2.83, 16.17], [2.04, 0.05, 16.17], [3.95, 5.6, 16.17], [1.96, 1.34, 17.56], [1.97, 4.17, 17.6], [4.01, 5.66, 18.99], [2.05, 2.89, 18.99], [3.94, 2.77, 18.99], [1.97, 4.19, 20.33], [1.95, 1.39, 20.35], [4.01, 2.86, 21.82], [2.04, 0.08, 21.87], [3.93, 5.66, 21.8], [1.97, 1.36, 23.2], [1.97, 4.28, 23.17], [4.0, 5.77, 24.84], [2.02, 3.11, 24.65], [3.97, 2.82, 24.58], [1.98, 4.29, 25.88], [1.99, 9.9, 6.51], [4.01, 11.31, 7.54], [2.02, 8.7, 7.77], [3.98, 8.33, 7.69], [1.99, 9.82, 9.18], [1.97, 6.91, 9.03], [4.02, 8.49, 10.54], [2.07, 5.74, 10.49], [3.96, 11.28, 10.49], [1.98, 7.0, 11.91], [1.98, 9.83, 11.94], [4.03, 11.33, 13.34], [2.06, 8.55, 13.34], [3.96, 8.44, 13.34], [1.98, 9.83, 14.73], [1.98, 7.0, 14.77], [4.02, 8.49, 16.17], [2.05, 5.72, 16.17], [3.96, 11.27, 16.17], [1.98, 7.0, 17.56], [1.98, 9.83, 17.6], [4.03, 11.33, 18.99], [2.06, 8.55, 18.99], [3.96, 8.44, 18.99], [1.98, 9.81, 20.33], [1.97, 7.01, 20.36], [0.04, 8.56, 21.79], [2.08, 5.78, 21.85], [3.95, 11.3, 21.79], [1.98, 7.1, 23.14], [1.96, 9.96, 23.25], [0.04, 11.49, 25.03], [2.14, 8.65, 24.55], [3.94, 8.54, 24.52], [1.99, 9.86, 26.06], [2.01, 15.56, 6.51], [4.03, 16.97, 7.54], [2.04, 14.36, 7.77], [3.99, 14.0, 7.69], [2.0, 15.49, 9.18], [1.99, 12.57, 9.03], [4.04, 14.15, 10.54], [2.09, 11.41, 10.49], [3.97, 16.94, 10.49], [1.99, 12.67, 11.91], [2.0, 15.5, 11.94], [4.04, 16.99, 13.34], [2.08, 14.22, 13.34], [3.97, 14.1, 13.34], [2.0, 15.5, 14.73], [1.99, 12.67, 14.77], [4.04, 14.16, 16.17], [2.07, 11.38, 16.17], [3.98, 16.93, 16.17], [1.99, 12.67, 17.56], [2.0, 15.5, 17.6], [4.04, 16.99, 18.99], [2.08, 14.22, 18.99], [3.97, 14.1, 18.99], [2.0, 15.5, 20.3], [1.98, 12.68, 20.37], [0.04, 14.2, 21.82], [2.08, 11.47, 21.89], [3.94, 0.0, 21.76], [1.99, 12.71, 23.16], [2.0, 15.6, 23.08], [0.01, 0.1, 24.68], [2.11, 14.41, 24.67], [3.98, 14.23, 24.5], [2.03, 15.74, 25.78], [1.81, 10.45, 47.25], [1.81, 12.18, 46.2], [1.82, 13.93, 45.17], [3.8, 12.28, 43.62], [1.8, 9.76, 42.56], [1.81, 11.49, 41.53], [3.81, 9.98, 39.94], [3.81, 11.77, 38.99], [3.82, 13.57, 38.04], [1.81, 12.06, 36.46], [3.8, 9.6, 35.5], [3.81, 11.41, 34.56], [1.8, 9.89, 32.98], [1.83, 11.55, 31.78], [1.9, 13.22, 30.67], [3.92, 11.14, 27.86], [3.87, 14.05, 28.08], [1.97, 7.14, 25.73], [1.78, 1.96, 47.25], [1.79, 3.69, 46.2], [1.8, 5.44, 45.17], [3.78, 3.78, 43.62], [1.78, 1.26, 42.56], [1.79, 3.0, 41.53], [3.78, 1.48, 39.94], [3.79, 3.27, 38.99], [3.79, 5.08, 38.04], [1.79, 3.56, 36.46], [3.78, 1.11, 35.5], [3.79, 2.91, 34.56], [1.78, 1.39, 32.98], [1.82, 3.16, 32.0], [1.8, 4.88, 30.92], [3.72, 2.82, 29.35], [3.82, 4.67, 28.5], [2.02, 1.55, 26.25], [3.82, 14.7, 47.25], [3.82, 16.43, 46.2], [3.79, 1.19, 45.17], [1.82, 16.52, 43.62], [3.81, 14.01, 42.56], [3.82, 15.74, 41.53], [1.82, 14.22, 39.94], [1.82, 16.02, 38.99], [1.78, 0.83, 38.04], [3.82, 16.3, 36.46], [1.81, 13.85, 35.5], [1.82, 15.66, 34.56], [3.82, 14.14, 32.98], [3.78, 15.93, 32.01], [3.74, 0.68, 30.92], [1.87, 16.31, 29.74], [1.91, 0.47, 28.16], [1.96, 12.9, 25.9], [3.8, 6.21, 47.25], [3.8, 7.93, 46.2], [3.81, 9.69, 45.17], [1.79, 8.03, 43.62], [3.79, 5.51, 42.56], [3.8, 7.24, 41.53], [1.79, 5.73, 39.94], [1.8, 7.52, 38.99], [1.8, 9.33, 38.04], [3.8, 7.81, 36.46], [1.79, 5.35, 35.5], [1.8, 7.16, 34.56], [3.79, 5.64, 32.98], [3.78, 7.44, 32.0], [3.82, 9.22, 31.06], [1.8, 7.82, 29.66], [1.93, 9.04, 27.95], [3.92, 6.45, 27.58]], "relaxed_positions_A": [[1.98, 4.23, 6.51], [4.0, 5.64, 7.54], [2.0, 3.03, 7.77], [3.96, 2.67, 7.69], [1.97, 4.16, 9.18], [1.96, 1.24, 9.03], [4.01, 2.82, 10.54], [2.06, 0.08, 10.49], [3.94, 5.61, 10.49], [1.96, 1.34, 11.91], [1.97, 4.17, 11.94], [4.01, 5.66, 13.34], [2.05, 2.89, 13.34], [3.94, 2.77, 13.34], [1.97, 4.17, 14.73], [1.96, 1.34, 14.77], [4.01, 2.83, 16.17], [2.04, 0.05, 16.17], [3.95, 5.6, 16.17], [1.96, 1.34, 17.56], [1.97, 4.17, 17.6], [4.01, 5.66, 18.99], [2.05, 2.89, 18.99], [3.94, 2.77, 18.99], [1.97, 4.18, 20.37], [1.96, 1.37, 20.42], [4.0, 2.85, 21.81], [2.03, 0.05, 21.87], [3.94, 5.63, 21.82], [1.97, 1.32, 23.26], [1.97, 4.23, 23.2], [3.99, 5.7, 24.87], [1.96, 3.03, 24.62], [3.99, 2.75, 24.61], [1.98, 4.16, 25.92], [1.99, 9.9, 6.51], [4.01, 11.31, 7.54], [2.02, 8.7, 7.77], [3.98, 8.33, 7.69], [1.99, 9.82, 9.18], [1.97, 6.91, 9.03], [4.02, 8.49, 10.54], [2.07, 5.74, 10.49], [3.96, 11.28, 10.49], [1.98, 7.0, 11.91], [1.98, 9.83, 11.94], [4.03, 11.33, 13.34], [2.06, 8.55, 13.34], [3.96, 8.44, 13.34], [1.98, 9.83, 14.73], [1.98, 7.0, 14.77], [4.02, 8.49, 16.17], [2.05, 5.72, 16.17], [3.96, 11.27, 16.17], [1.98, 7.0, 17.56], [1.98, 9.83, 17.6], [4.03, 11.33, 18.99], [2.06, 8.55, 18.99], [3.96, 8.44, 18.99], [1.99, 9.82, 20.36], [1.97, 7.0, 20.39], [0.03, 8.53, 21.77], [2.08, 5.75, 21.83], [3.98, 11.32, 21.81], [1.97, 7.06, 23.15], [1.98, 9.93, 23.24], [0.02, 11.38, 25.23], [2.13, 8.56, 24.52], [3.94, 8.48, 24.49], [2.0, 9.7, 26.06], [2.01, 15.56, 6.51], [4.03, 16.97, 7.54], [2.04, 14.36, 7.77], [3.99, 14.0, 7.69], [2.0, 15.49, 9.18], [1.99, 12.57, 9.03], [4.04, 14.15, 10.54], [2.09, 11.41, 10.49], [3.97, 16.94, 10.49], [1.99, 12.67, 11.91], [2.0, 15.5, 11.94], [4.04, 16.99, 13.34], [2.08, 14.22, 13.34], [3.97, 14.1, 13.34], [2.0, 15.5, 14.73], [1.99, 12.67, 14.77], [4.04, 14.16, 16.17], [2.07, 11.38, 16.17], [3.98, 16.93, 16.17], [1.99, 12.67, 17.56], [2.0, 15.5, 17.6], [4.04, 16.99, 18.99], [2.08, 14.22, 18.99], [3.97, 14.1, 18.99], [2.0, 15.52, 20.34], [1.99, 12.69, 20.41], [0.03, 14.17, 21.82], [2.05, 11.43, 21.93], [3.94, -0.01, 21.82], [2.0, 12.7, 23.2], [2.01, 15.56, 23.12], [-0.02, 0.02, 24.73], [2.04, 14.33, 24.7], [4.01, 14.19, 24.55], [2.02, 15.67, 25.81], [1.82, 10.53, 47.53], [1.82, 12.26, 46.49], [1.83, 14.01, 45.46], [3.81, 12.35, 43.91], [1.81, 9.84, 42.85], [1.82, 11.57, 41.81], [3.82, 10.06, 40.23], [3.82, 11.85, 39.27], [3.83, 13.65, 38.33], [1.82, 12.14, 36.75], [3.81, 9.68, 35.79], [3.82, 11.49, 34.85], [1.81, 9.97, 33.27], [1.85, 11.7, 32.24], [1.84, 13.49, 31.31], [4.09, 10.96, 27.65], [3.89, 14.06, 28.54], [1.97, 7.06, 25.76], [1.79, 2.04, 47.53], [1.8, 3.76, 46.49], [1.81, 5.52, 45.46], [3.79, 3.86, 43.91], [1.79, 1.34, 42.85], [1.8, 3.08, 41.81], [3.79, 1.56, 40.23], [3.8, 3.35, 39.27], [3.8, 5.16, 38.33], [1.8, 3.64, 36.75], [3.79, 1.19, 35.79], [3.8, 2.99, 34.85], [1.79, 1.47, 33.27], [1.83, 3.19, 32.25], [1.85, 4.88, 31.14], [3.82, 2.94, 29.64], [3.87, 4.69, 28.66], [1.99, 1.4, 26.27], [3.83, 14.78, 47.53], [3.83, 16.51, 46.49], [3.8, 1.27, 45.46], [1.82, 16.6, 43.91], [3.82, 14.08, 42.85], [3.83, 15.82, 41.81], [1.83, 14.3, 40.23], [1.83, 16.1, 39.27], [1.79, 0.91, 38.33], [3.83, 16.38, 36.75], [1.82, 13.93, 35.79], [1.83, 15.73, 34.85], [3.83, 14.22, 33.27], [3.82, 15.99, 32.33], [3.78, 0.78, 31.37], [1.82, 16.6, 29.95], [1.89, 0.5, 28.22], [2.01, 12.87, 25.94], [3.81, 6.28, 47.53], [3.81, 8.01, 46.49], [3.82, 9.76, 45.46], [1.8, 8.11, 43.91], [3.8, 5.59, 42.85], [3.81, 7.32, 41.81], [1.8, 5.81, 40.23], [1.81, 7.6, 39.27], [1.81, 9.41, 38.33], [3.81, 7.89, 36.75], [1.8, 5.43, 35.79], [1.81, 7.24, 34.85], [3.8, 5.72, 33.27], [3.81, 7.49, 32.25], [3.82, 9.24, 31.28], [1.77, 7.84, 29.69], [1.83, 8.98, 27.97], [3.94, 6.38, 27.58]], "largest_force_eV_per_A": 0.236}, "notes_on_the_results": {"warnings": ["The slab of BaTiO₃ carries a field, by which its levels are put 0.22 eV higher at the interface than in its middle. The values are less sure for that.", "BaTiO₃'s bare levels, and so the dipole, are those of its partly filled plane, and may be far from a real surface's. So may the line-up, where the crystals hardly bond.", "The joined cell has next to no gap in r²SCAN, so the offsets depend on how the states there are filled.", "The joined cell has rearranged, moving an atom of F in XeF₂ by 4.8 Å, and another search could end elsewhere.", "The crystals have begun to react or mix, and the values include that. These atoms have lost at least half of their shortest bonds to their own crystal, and are bonded to the other: 1 F of XeF₂ (from Xe to Ba), 2 F of XeF₂ (from Xe to Ti) and 1 Xe of XeF₂ (from F to O).", "XeF₂ relaxed to a volume 9% under that of the measured structure from which it started."]}, "run_times": ["structure search with the learned potential PET-MAD and D3 (177 atoms): 670 s on 16 vCPUs (AMD EPYC).", "r²SCAN+rVV10 potentials and edges of a bulk crystal in our DFT code, 2 runs (3 to 5 atoms): 5 to 8 s each on 16 vCPUs (AMD EPYC, Intel Xeon).", "HSE06 band edges of a bulk crystal in our DFT code, 2 runs (3 to 5 atoms): 6 to 7 s each on 16 vCPUs (AMD EPYC).", "r²SCAN+rVV10 relaxation of a slab in our DFT code, 3 runs (72 to 177 atoms): 166 to 2,796 s each on 16 vCPUs (Intel Xeon).", "r²SCAN+rVV10 single point of a slab in our DFT code, 3 runs (72 to 177 atoms): 83 to 459 s each on 16 vCPUs (Intel Xeon)."]}